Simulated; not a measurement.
{"formula": "ZnTe", "space_group": "F-43m", "property": "the electronic and static permittivities, Born charges and optical vibrations at Γ", "method": {"name": "the dielectric response, starting from the crystal as relaxed in HSE06", "program": "our DFT code", "run_in": "HSE06", "as_run": ["Our DFT code calculated the response to a field and the vibrations at Γ by perturbation theory in HSE06, for the relaxed crystal."], "by_quantity": ["birefringence: HSE06, of the electrons alone, at long wavelengths; in size", "refractive index: HSE06, of the electrons alone, at long wavelengths"], "in_general": "Perturbation theory gives the electronic permittivity and, except in most magnets, the Born charges. Where it can't take the ground state's functional, another stands in. Harmonic vibrations give the ions' part. Against measurements, r²SCAN's electronic permittivity was typically 5% off (HSE06's 2%), at worst 31% high or 66% low, and the top frequency 3%. Across 120 crystals, r²SCAN's static permittivity was typically 4% off below 20, and 21% above. Our DFT code gives the electrons' response and force constants. A repeat uses VASP. Our own scripts take slopes where runs give only forces or Berry phases, impose symmetry and sum rules, find the modes, and apply Gonze and Lee's formulas."}, "notes": ["Our DFT code calculated the response to a field and the vibrations at Γ by perturbation theory in HSE06, for the relaxed crystal."], "structure": {"cell": {"a": 6.15}, "sites": [["Zn", "4a", 0, 0, 0], ["Te", "4c", 0.25, 0.25, 0.25]], "relaxed_in": "HSE06", "starting_structure": "a measured one from the Crystallography Open Database"}, "values": {"electronic_permittivity": 7.35, "static_permittivity": 10.1, "refractive_index": 2.712, "birefringence": 0, "lowest_optical_vibration_at_Γ_in_cm⁻¹": 174, "highest_vibration_at_Γ_without_the_longitudinal_shift_in_cm⁻¹": 174, "highest_vibration_at_Γ_with_the_longitudinal_shift_in_cm⁻¹": 204}, "notes_on_the_results": {"notes": ["Electronic permittivity ε∞, with the ions held: 7.35. Well below the gap and above the vibrations, the mean gives a refractive index of 2.712.", "Born charges in e, as means over directions: Zn +2.07, Te −2.07.", "Static permittivity, with the ions free and the cell held: 10.1. The ions' part comes from the vibration at 174 cm⁻¹, whose kinetic energy is 66% Zn and 34% Te.", "Optical vibrations at Γ, without the longitudinal shift, in cm⁻¹: 174* (×3). Those marked * are infrared-active. With the field that a long polar wave brings, the highest frequency in any direction is 204 cm⁻¹."]}, "run_times": {"this_calculation": ["Our DFT code, HSE06 DFPT Γ-point phonons with their ground state (2 atoms, 6×6×6 k-mesh): 84 s on 16 vCPUs (Intel Xeon).", "Our DFT code, HSE06 single point (2 atoms, 4×4×4 k-mesh): 8 s on 16 vCPUs (Intel Xeon).", "Our DFT code, HSE06 DFPT permittivity and Born charges with their ground state (2 atoms, 4×4×4 k-mesh, 6×6×6 k-mesh for the field's response in a reduced basis, 3×3×3 k-mesh for the exact exchange in that response): 31 s on 16 vCPUs (Intel Xeon).", "Together these used 33 vCPU-minutes."]}}